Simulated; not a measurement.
{"formula": "Ni4Sn3Sb", "space_group": "Pmm2", "property": "surface energy and work function", "of": {"face": "(0 1 1)", "terminations": ["Sb, with 2 Ni at 0.35 Å beneath it as cut", "Sn, with 2 Ni at 0.36 Å, Sn at 0.69 Å and Sn at 2.06 Å beneath it as cut"]}, "method": {"name": "r²SCAN on a slab", "program": "dft", "known_error": "In our r²SCAN tests, work functions were 0.2 eV too low on average and up to 0.7 (37 faces of 16 crystals), and five elements' mean surface energies within 21% of measurement; compounds' are untested."}, "notes": ["The slab has no spin, so any moment that Ni would take up at the face is left out.", "The surface stress is rough: in our test on one face of a metal, it went from 0.8 to 1.9 N/m with the mesh and the thickness.", "The cut breaks 11.9 Ni–Sn (2.59 to 2.61 Å), 6.0 Ni–Ni (2.52 to 2.55 Å) and 6.0 Ni–Sb (2.59 Å) bonds per nm², for the two new faces together.", "The slab's two sides differ, so its energy and stress are their means, and any pair of numbers is in the order of the terminations.", "The slab is bare and stoichiometric. A learned potential (PET-OMat) chose its cut and starting positions, from which r²SCAN relaxed it, with its middle held. A reconstruction may have been missed, and no other thickness was tried.", "The values leave out spin–orbit coupling."], "values": {"mean_surface_energy_J_per_m2": 1.4, "work_function_eV": [4.71, 4.53], "mean_tensile_surface_stress_averaged_over_directions_N_per_m": 1.4, "outer_atoms_move_out_from_slab_middle_A": [{"Sb": 0.06}, {"Sn": 0.04}]}, "structure": {"cell": {"a": 3.946, "b": 5.046, "c": 6.824}, "sites": [["Ni", "2g", 0, 0.2505, 0], ["Ni", "2h", 0.5, 0.2524, 0.4935], ["Sn", "1a", 0, 0, 0.3336], ["Sn", "1b", 0, 0.5, 0.6644], ["Sn", "1c", 0.5, 0, 0.8271], ["Sb", "1d", 0.5, 0.5, 0.1623]], "relaxed_in": "r²SCAN", "starting_structure": "a guess, made by putting other elements into another crystal's structure, and relaxing or resizing it with learned potentials", "slab": {"atoms": 24, "thickness_A": 12.2, "surface_cell": {"a": 3.95, "b": 8.49, "gamma": 90.0}}}, "ground_state": {"method": "r²SCAN", "program": "dft", "energy_above_hull_meV_per_atom": 0, "magnetic_order": "none"}, "notes_on_the_results": {"notes": ["Another cut of this face gives 1.4 J/m², as the mean of its two sides."]}, "run_times": {"this_property": ["The learned potential PET-OMat, first guess at the structure, which DFT may not use (8 atoms): 9 s on 4 vCPUs (AMD EPYC).", "The learned potential PET-OMat, screening and relaxations of candidate slabs, 4 runs (at most 112 atoms): from 45 s (1 face) to 3.9 min (14 faces) on 16 vCPUs (AMD EPYC), summing to 6.6 min.", "r²SCAN relaxation in a fixed cell, 7 runs (cell with vacuum): from 31 s (24 atoms, 50 k-points, 4 steps) to 6.4 min (48 atoms, 30 k-points, 4 steps) on 16 vCPUs, summing to 13 min.", "r²SCAN single point, 11 runs: from 19 s (8 atoms, 1,568 k-points) to 5.9 min (48 atoms, 56 k-points, cell with vacuum) on 16 vCPUs, summing to 16 min.", "Together these used 9.7 vCPU-hours.", "These runs were for 7 cuts of its faces together."]}}